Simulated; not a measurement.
{"material": "TaC on β-Ga₂O₃(001)", "family": "contacts to zinc oxide and gallium oxide", "design": {"semiconductor": "beta-Ga2O3", "face": "(001)", "contact": "TaC"}, "name": "TaC on β-Ga₂O₃(001)", "semiconductor": "beta-Ga2O3", "semiconductor_face": "(001)", "contact": "TaC", "contact_structure": "rock salt", "contact_space_group": "Fm-3m", "spin": "none, so any magnetic order is left out", "terminating_element": null, "segregated_element": null, "method": "Periodic cells of alternating semiconductor and contact, each with two interfaces and its own orientation of the contact, which takes the strain. The learned potential PET-MAD chose each cell's endings and arrangement. The DFT code then relaxed all but the semiconductor's middle in r²SCAN (PAW, 480 eV). A barrier joins r²SCAN's Fermi level to the bulk's HSE06 band edges through the electrostatic potential in that middle. It and the interface energy are means of the cell's two interfaces. The interface energy is against the bulk semiconductor and the strained contact, whose strain energy is the learned potential's, at the chemical potentials given, which are in the middle of any range that is left free, and against the pure element for any added atoms. That with no reservoir has each cell at the potentials that favour it least, of those that the two crystals allow. A relaxation has settled once its forces are under 0.12 eV/Å and the next step promises under 0.03 eV, or once they are under 0.35 eV/Å and two steps have gained under 0.03 eV.", "check_against_measurements": {"summary": "This method failed its comparison with measurements on such contacts. Against published electron barriers of 28 contacts on ZnO and β-Ga₂O₃, it was 0.57 eV off (root mean square), and 0.28 eV too low on average. The difference between two contacts was 0.75 eV off, which is worse than the 0.25 eV of predicting none, as it makes barriers vary with the metal far more than measured ones do. Compounds and interface energies are unchecked. That comparison came before the search was made to favour stoichiometric faces, and a rerun of most of its cases was still worse than predicting none. The calculated gaps of ZnO and β-Ga₂O₃ are only 2.50 and 4.19 eV, against a measured 3.35 (as quoted in Allen's thesis, University of Canterbury, 2008) and 4.88 (as quoted by Mock et al., Physical Review B 96, 245205, 2017), so hole barriers are probably too low. So these values are this method's, and aren't known to be a real contact's.", "properties": {}}, "notes": ["with one cell, the barrier is that of the arrangement found, and another search could give a different one", "every interface is clean and at 0 K; the search lets the outer 3 to 4 Å of each crystal mix, which for a reactive metal can take up most or all of the contact, as that may be only 11 Å thick", "the search is short and can miss the lowest arrangement, and the barriers have no image lowering or band bending", "the k-mesh is shifted to leave out the zone's centre, so states at a band's very edge aren't sampled; a negative barrier means that the Fermi level lies in the band, and its size is rough", "in choosing the cells, any more or less O than a stoichiometric face has was priced at whichever end of the semiconductor's range of chemical potentials favours it least"], "caution": "Some of these results are doubtful; see the notes after them.", "electron_barrier_eV": -0.1, "hole_barrier_eV": 4.29, "hse06_band_gap_eV": 4.19, "interface_energy_J_per_m2": 0.82, "interface_energy_with_no_reservoir_J_per_m2": 2.44, "values_are": "means over the cells", "cells_without_a_result": 0, "barrier_standard_error_eV": 0.27, "barrier_standard_error_is": "from the 0.27 eV by which such a contact's cells usually scatter", "chemical_potentials_against_the_elements_eV": {"Ga": -2.61, "O": -1.74, "Ta": -0.74, "C": -0.74}, "cells": [{"contact_face": "(110)", "contact_strains_percent": [2.1, -2.9], "area_angstrom2": 55.9, "formula": "C25Ga47O74Ta32", "electron_barrier_eV": -0.1, "hole_barrier_eV": 4.29, "interface_energy_J_per_m2": 0.82, "rough_electron_barriers_at_the_semiconductors_upper_and_lower_faces_from_the_field_in_its_middle_eV": [0.09, -0.3], "k_mesh": [4, 4, 1], "largest_force_eV_per_angstrom": 0.118, "relaxation_settled": true, "thickest_mixed_layer_angstrom": 0.5, "contact_atoms": 57, "contact_atoms_over_3.6_angstrom_from_the_semiconductors": 30, "structure_from_the_learned_potential": {"lattice_angstrom": [[4.557, 6.128, 0.0], [-4.557, 6.128, 0.0], [0.782, 1.263, 35.287]], "species": ["C", "C", "C", "C", "Ta", "Ta", "Ta", "Ta", "Ta", "Ta", "Ta", "Ta", "C", "C", "C", "C", "O", "Ta", "Ta", "Ta", "Ta", "C", "O", "O", "O", "O", "O", "O", "Ga", "O", "Ga", "Ga", "Ga", "Ga", "O", "O", "O", "O", "O", "O", "Ga", "Ga", "Ga", "O", "O", "O", "Ga", "Ga", "Ga", "O", "O", "O", "O", "O", "O", "Ga", "Ga", "Ga", "O", "O", "O", "Ga", "Ga", "Ga", "O", "O", "O", "O", "O", "O", "Ga", "Ga", "Ga", "O", "O", "O", "Ga", "Ga", "Ga", "O", "O", "O", "O", "O", "O", "Ga", "Ga", "Ga", "O", "O", "O", "Ga", "Ga", "Ga", "O", "O", "O", "O", "O", "O", "Ga", "Ga", "Ga", "O", "O", "O", "Ga", "Ga", "Ga", "O", "O", "O", "O", "O", "O", "Ga", "Ga", "Ga", "O", "O", "O", "Ga", "Ga", "Ga", "O", "O", "O", "O", "O", "O", "Ga", "Ga", "Ga", "O", "O", "O", "Ga", "Ga", "Ga", "O", "O", "O", "Ta", "Ta", "Ta", "Ta", "Ta", "Ta", "C", "C", "C", "Ta", "C", "Ta", "Ta", "Ta", "Ta", "C", "C", "Ta", "C", "C", "Ta", "Ta", "Ta", "Ta", "C", "C", "C", "C", "Ta", "Ta", "Ta", "Ta", "C", "C", "C", "C"], "cartesian_positions_angstrom": [[-3.186, 7.886, -15.277], [1.365, 7.9, -15.309], [1.407, 4.777, -15.278], [-3.158, 4.886, -15.266], [-0.972, 7.897, -15.189], [-0.892, 10.998, -15.153], [-0.871, 4.797, -15.179], [-0.862, 1.774, -15.172], [1.374, 6.414, -13.914], [1.503, 9.491, -13.741], [1.347, 3.268, -13.743], [-3.143, 6.348, -13.694], [-0.873, 6.341, -13.621], [-0.852, 3.227, -13.55], [-0.88, 9.449, -13.579], [3.63, 6.443, -13.503], [1.227, 7.844, -12.384], [-0.863, 4.841, -12.187], [-0.574, 10.966, -12.133], [-0.874, 7.891, -12.08], [-1.315, 1.804, -11.925], [-3.062, 4.855, -11.887], [1.168, 4.227, -11.833], [-0.952, 9.526, -10.786], [-0.133, 6.292, -10.73], [3.163, 6.153, -10.701], [-2.274, 7.571, -10.569], [-0.037, 2.192, -10.333], [1.605, 3.236, -10.297], [1.909, 8.307, -10.109], [1.489, 10.074, -10.057], [1.507, 6.517, -9.598], [-0.047, 0.596, -9.304], [-1.467, 6.548, -9.285], [1.505, 4.603, -8.94], [0.249, 10.948, -8.875], [-1.656, 4.717, -8.881], [0.06, 6.726, -8.134], [3.004, 6.686, -8.095], [-3.034, 6.865, -8.089], [-0.001, 4.772, -7.481], [3.046, 4.809, -7.47], [-3.035, 4.889, -7.346], [-1.478, 9.026, -7.36], [-0.037, 2.878, -7.298], [1.517, 9.063, -7.21], [3.007, 8.076, -6.811], [0.021, 8.092, -6.812], [1.53, 2.07, -6.775], [-1.484, 5.193, -6.29], [-0.027, 11.303, -6.28], [1.516, 5.059, -6.323], [3.035, 7.612, -5.062], [-0.005, 7.618, -5.069], [-3.033, 7.643, -5.065], [-1.519, 4.751, -4.484], [0.0, 10.878, -4.484], [1.519, 4.751, -4.484], [-1.519, 9.885, -4.196], [0.0, 3.757, -4.196], [1.519, 9.885, -4.196], [-1.519, 7.976, -3.866], [0.0, 1.848, -3.866], [1.519, 7.976, -3.866], [-1.519, 6.085, -3.178], [0.0, 12.213, -3.178], [1.519, 6.085, -3.178], [3.038, 8.141, -2.462], [0.0, 8.141, -2.462], [-3.038, 8.141, -2.462], [3.038, 6.251, -1.775], [0.0, 6.251, -1.775], [-3.038, 6.251, -1.775], [3.038, 4.341, -1.445], [0.0, 4.341, -1.445], [-3.038, 4.341, -1.445], [-1.519, 3.348, -1.156], [0.0, 9.476, -1.156], [1.519, 3.348, -1.156], [-1.519, 6.604, -0.616], [0.0, 0.476, -0.616], [1.519, 6.604, -0.616], [-1.519, 2.88, 0.616], [0.0, 9.008, 0.616], [1.519, 2.88, 0.616], [-1.519, 6.136, 1.156], [0.0, 0.008, 1.156], [1.519, 6.136, 1.156], [3.038, 5.143, 1.445], [0.0, 5.143, 1.445], [-3.038, 5.143, 1.445], [-1.519, 9.361, 1.775], [0.0, 3.233, 1.775], [1.519, 9.361, 1.775], [-1.519, 7.471, 2.462], [0.0, 1.343, 2.462], [1.519, 7.471, 2.462], [-1.519, 3.399, 3.178], [0.0, 9.527, 3.178], [1.519, 3.399, 3.178], [3.038, 7.636, 3.866], [0.0, 7.636, 3.866], [-3.038, 7.636, 3.866], [3.038, 5.727, 4.196], [0.0, 5.727, 4.196], [-3.038, 5.727, 4.196], [-1.519, 4.734, 4.484], [0.0, 10.861, 4.484], [1.519, 4.734, 4.484], [-1.521, 8.018, 5.038], [-0.003, 1.852, 5.074], [1.524, 8.017, 5.036], [-1.536, 4.272, 6.284], [-0.002, 10.491, 6.309], [1.537, 4.274, 6.274], [1.508, 7.517, 6.77], [-1.506, 7.53, 6.78], [0.003, 1.359, 6.818], [0.0, 6.531, 7.067], [-3.017, 6.576, 7.227], [3.02, 6.588, 7.274], [0.004, 4.647, 7.372], [-3.053, 4.674, 7.454], [3.049, 4.656, 7.452], [1.476, 8.87, 8.086], [-1.487, 8.87, 8.098], [0.01, 2.706, 8.186], [1.492, 4.74, 8.793], [-1.477, 4.744, 8.832], [-0.002, 10.924, 8.998], [-1.596, 2.832, 9.288], [1.596, 2.844, 9.387], [-0.01, 9.016, 9.549], [0.017, 7.091, 9.711], [-3.06, 7.176, 10.028], [3.143, 7.295, 10.167], [1.477, 6.0, 10.177], [-1.444, 6.007, 10.247], [-0.011, 12.104, 10.621], [1.617, 9.23, 10.735], [-1.522, 9.218, 10.754], [0.707, 3.111, 11.542], [-2.466, 7.713, 12.168], [2.195, 7.664, 12.195], [2.169, 4.5, 12.249], [-2.547, 4.541, 12.251], [-0.103, 3.025, 13.57], [4.462, 6.063, 13.626], [2.158, 6.097, 13.614], [-2.369, 6.139, 13.618], [2.155, 9.15, 13.652], [-0.111, 6.106, 13.734], [2.206, 3.004, 13.718], [-0.117, 9.142, 13.82], [2.226, 7.612, 15.186], [2.173, 4.583, 15.196], [-2.376, 4.572, 15.193], [-0.102, 1.5, 15.211], [-0.111, 4.56, 15.228], [-2.423, 7.598, 15.213], [-0.106, 10.695, 15.28], [-0.101, 7.6, 15.294], [4.454, 6.092, 16.849], [-0.1, 3.033, 16.833], [-0.112, 6.09, 16.872], [-0.104, 9.151, 16.882], [2.175, 3.029, 16.82], [2.168, 6.087, 16.823], [2.176, 9.162, 16.83], [-2.387, 6.088, 16.837], [2.214, 7.599, 18.406], [-2.373, 4.574, 18.458], [-2.402, 7.636, 18.441], [2.176, 4.556, 18.44], [-0.106, 4.547, 18.446], [-0.098, 7.611, 18.465], [-0.101, 10.705, 18.476], [-0.104, 1.505, 18.448]]}, "structure_relaxed_in_r2scan": {"lattice_angstrom": [[4.557, 6.128, 0.0], [-4.557, 6.128, 0.0], [0.847, 1.265, 35.214]], "species": ["C", "C", "C", "C", "Ta", "Ta", "Ta", "Ta", "Ta", "Ta", "Ta", "Ta", "C", "C", "C", "C", "O", "Ta", "Ta", "Ta", "Ta", "C", "O", "O", "O", "O", "O", "O", "Ga", "O", "Ga", "Ga", "Ga", "Ga", "O", "O", "O", "O", "O", "O", "Ga", "Ga", "Ga", "O", "O", "O", "Ga", "Ga", "Ga", "O", "O", "O", "O", "O", "O", "Ga", "Ga", "Ga", "O", "O", "O", "Ga", "Ga", "Ga", "O", "O", "O", "O", "O", "O", "Ga", "Ga", "Ga", "O", "O", "O", "Ga", "Ga", "Ga", "O", "O", "O", "O", "O", "O", "Ga", "Ga", "Ga", "O", "O", "O", "Ga", "Ga", "Ga", "O", "O", "O", "O", "O", "O", "Ga", "Ga", "Ga", "O", "O", "O", "Ga", "Ga", "Ga", "O", "O", "O", "O", "O", "O", "Ga", "Ga", "Ga", "O", "O", "O", "Ga", "Ga", "Ga", "O", "O", "O", "O", "O", "O", "Ga", "Ga", "Ga", "O", "O", "O", "Ga", "Ga", "Ga", "O", "O", "O", "Ta", "Ta", "Ta", "Ta", "Ta", "Ta", "C", "C", "C", "Ta", "C", "Ta", "Ta", "Ta", "Ta", "C", "C", "Ta", "C", "C", "Ta", "Ta", "Ta", "Ta", "C", "C", "C", "C", "Ta", "Ta", "Ta", "Ta", "C", "C", "C", "C"], "cartesian_positions_angstrom": [[-3.234, 7.876, -15.211], [1.326, 7.874, -15.238], [1.34, 4.767, -15.256], [-3.213, 4.861, -15.254], [-0.954, 7.885, -15.21], [-0.961, 10.951, -15.187], [-0.934, 4.793, -15.211], [-0.941, 1.741, -15.164], [1.344, 6.336, -13.833], [1.374, 9.524, -13.722], [1.326, 3.287, -13.741], [-3.202, 6.317, -13.661], [-0.916, 6.335, -13.62], [-0.938, 3.238, -13.558], [-0.929, 9.41, -13.592], [3.581, 6.411, -13.5], [1.213, 7.847, -12.397], [-0.96, 4.824, -12.184], [-0.637, 10.931, -12.123], [-0.946, 7.883, -12.078], [-1.348, 1.856, -11.894], [-3.143, 4.835, -11.894], [1.127, 4.286, -11.85], [-1.084, 9.508, -10.758], [-0.15, 6.282, -10.712], [3.154, 6.176, -10.691], [-2.346, 7.508, -10.552], [-0.084, 2.228, -10.287], [1.558, 3.234, -10.319], [1.865, 8.292, -10.081], [1.535, 10.078, -10.088], [1.491, 6.499, -9.636], [-0.04, 0.587, -9.333], [-1.462, 6.553, -9.284], [1.495, 4.608, -8.912], [0.248, 10.934, -8.862], [-1.633, 4.732, -8.807], [0.048, 6.752, -8.115], [3.031, 6.697, -8.081], [-3.039, 6.868, -8.061], [-0.002, 4.798, -7.481], [3.046, 4.83, -7.486], [-3.034, 4.91, -7.346], [-1.479, 9.056, -7.268], [-0.033, 2.914, -7.197], [1.527, 9.08, -7.138], [3.015, 8.07, -6.817], [0.027, 8.1, -6.812], [1.53, 2.064, -6.77], [-1.488, 5.227, -6.252], [-0.024, 11.321, -6.256], [1.518, 5.107, -6.297], [3.037, 7.626, -5.036], [-0.002, 7.637, -5.041], [-3.033, 7.654, -5.033], [-1.519, 4.751, -4.484], [0.0, 10.878, -4.484], [1.519, 4.751, -4.484], [-1.519, 9.885, -4.196], [0.0, 3.757, -4.196], [1.519, 9.885, -4.196], [-1.519, 7.976, -3.866], [0.0, 1.848, -3.866], [1.519, 7.976, -3.866], [-1.519, 6.085, -3.178], [0.0, 12.213, -3.178], [1.519, 6.085, -3.178], [3.038, 8.141, -2.462], [0.0, 8.141, -2.462], [-3.038, 8.141, -2.462], [3.038, 6.251, -1.775], [0.0, 6.251, -1.775], [-3.038, 6.251, -1.775], [3.038, 4.341, -1.445], [0.0, 4.341, -1.445], [-3.038, 4.341, -1.445], [-1.519, 3.348, -1.156], [0.0, 9.476, -1.156], [1.519, 3.348, -1.156], [-1.519, 6.604, -0.616], [0.0, 0.476, -0.616], [1.519, 6.604, -0.616], [-1.519, 2.88, 0.616], [0.0, 9.008, 0.616], [1.519, 2.88, 0.616], [-1.519, 6.136, 1.156], [0.0, 0.008, 1.156], [1.519, 6.136, 1.156], [3.038, 5.143, 1.445], [0.0, 5.143, 1.445], [-3.038, 5.143, 1.445], [-1.519, 9.361, 1.775], [0.0, 3.233, 1.775], [1.519, 9.361, 1.775], [-1.519, 7.471, 2.462], [0.0, 1.343, 2.462], [1.519, 7.471, 2.462], [-1.519, 3.399, 3.178], [0.0, 9.527, 3.178], [1.519, 3.399, 3.178], [3.038, 7.636, 3.866], [0.0, 7.636, 3.866], [-3.038, 7.636, 3.866], [3.038, 5.727, 4.196], [0.0, 5.727, 4.196], [-3.038, 5.727, 4.196], [-1.519, 4.734, 4.484], [0.0, 10.861, 4.484], [1.519, 4.734, 4.484], [-1.521, 7.996, 5.021], [-0.002, 1.835, 5.051], [1.522, 7.995, 5.014], [-1.536, 4.251, 6.251], [-0.002, 10.456, 6.278], [1.536, 4.26, 6.249], [1.504, 7.502, 6.77], [-1.509, 7.531, 6.796], [0.005, 1.359, 6.826], [-0.006, 6.508, 6.998], [-3.019, 6.55, 7.157], [3.023, 6.554, 7.195], [0.002, 4.621, 7.375], [-3.06, 4.653, 7.46], [3.057, 4.626, 7.464], [1.491, 8.851, 8.055], [-1.51, 8.864, 8.084], [0.013, 2.696, 8.166], [1.489, 4.747, 8.768], [-1.473, 4.73, 8.779], [0.015, 10.917, 8.941], [-1.601, 2.838, 9.288], [1.579, 2.874, 9.454], [-0.008, 9.023, 9.572], [0.012, 7.104, 9.652], [-3.02, 7.194, 10.024], [3.128, 7.281, 10.101], [1.473, 6.034, 10.156], [-1.415, 5.992, 10.243], [0.012, 12.159, 10.641], [1.625, 9.236, 10.712], [-1.509, 9.263, 10.716], [0.747, 3.114, 11.458], [-2.457, 7.693, 12.162], [2.189, 7.653, 12.2], [2.171, 4.505, 12.248], [-2.48, 4.544, 12.26], [-0.117, 3.009, 13.516], [4.477, 6.079, 13.587], [2.176, 6.081, 13.634], [-2.368, 6.128, 13.619], [2.148, 9.132, 13.641], [-0.1, 6.063, 13.685], [2.197, 2.995, 13.695], [-0.126, 9.127, 13.78], [2.204, 7.619, 15.173], [2.18, 4.574, 15.21], [-2.363, 4.545, 15.183], [-0.104, 1.495, 15.168], [-0.109, 4.542, 15.185], [-2.393, 7.586, 15.201], [-0.093, 10.683, 15.218], [-0.1, 7.592, 15.231], [4.451, 6.056, 16.785], [-0.066, 3.035, 16.776], [-0.084, 6.101, 16.793], [-0.136, 9.133, 16.812], [2.176, 3.01, 16.811], [2.179, 6.082, 16.809], [2.189, 9.148, 16.831], [-2.372, 6.07, 16.828], [2.209, 7.567, 18.392], [-2.378, 4.547, 18.412], [-2.39, 7.621, 18.423], [2.187, 4.547, 18.411], [-0.094, 4.532, 18.384], [-0.09, 7.604, 18.392], [-0.09, 10.684, 18.394], [-0.101, 1.492, 18.386]]}}], "notes_on_the_results": {"notes": ["in cell 1 one or more of the contact's atoms have at least four O neighbours, as in their oxide, which the mixed layer's thickness can miss; the barrier is that of this reacted interface", "at electron barriers under 0.31 eV the Fermi level is inside r²SCAN's own conduction band, whose electrons may hold the barrier up", "the search could add or remove atoms at the chemical potentials given, as if from a reservoir, and the interface energy includes what that gained; had the two crystals been their only source, with pure elements left over, the same cells would give 2.44 J/m², or less if those elements reacted in turn", "the valence edge is the highest level on the k-mesh, without spin–orbit coupling, so the gap and the hole barrier may be a little over this method's converged values"]}, "run_times": ["structure search with the learned potential PET-MAD, 4 runs (178 to 256 atoms): 838 to 1,445 s each on 16 vCPUs (AMD EPYC).", "r²SCAN relaxation (178 atoms): 261 s on 16 vCPUs (AMD EPYC).", "r²SCAN single point (178 atoms): 834 s on 16 vCPUs (AMD EPYC)."]}